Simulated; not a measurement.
{"formula": "PrGeBO5", "space_group": "P3_1", "property": "refractive index and optical absorption", "method": {"name": "r²SCAN by independent particles, moved to HSE06's gap, without excitons, local fields, phonons or spin–orbit coupling", "program": "our DFT code"}, "notes": ["The 4f electrons of Pr are held in the core, so every transition from or to them is missing, and the real crystal can absorb light below these onsets.", "The onsets share the error of HSE06's gap. In our tests on 19 crystals other than halides to which it gave over 6 eV, HSE06 missed the measured gap, mostly an edge of absorption, by 0.65 eV on average, and was usually too narrow.", "The remaining notes are on the crystal's structure and ground state.", "Pr is calculated as trivalent, with its 4f electrons held in the core, so their moment and levels are left out. Its PAW file is pslibrary's, regenerated with an added f projector that was set by agreement with VASP.", "Pr's filled 4f level can really lie above the anions' bands, and narrow the gap greatly.", "The gap in r²SCAN is usually too narrow, unless a real 4f level lies inside it."], "values": {"refractive_index_at_long_wavelengths": 1.8, "electronic_permittivity": 3.24, "refractive_index_at_589_nm": 1.82, "refractive_index_at_589_nm_by_polarisation": {"across c": 1.81, "along c": 1.85}, "birefringence_at_long_wavelengths": 0.041, "birefringence_at_589_nm": 0.043, "abbe_number": 57, "onset_of_direct_absorption_at_1_per_μm_eV": 6.62, "onset_above_band_gap_eV": 0.59, "onset_of_direct_absorption_at_10_per_μm_eV": 7.25, "direct_absorption_at_589_nm_per_μm": 0, "efficiency_of_an_ideal_solar_cell_0.5_μm_thick_by_direct_absorption_percent": 0.0}, "structure": {"cell": {"a": 6.983, "c": 6.802}, "sites": [["Pr", "3a", 0.0021, 0.4156, 0], ["Ge", "3a", 0.4226, 0.0066, 0.1673], ["B", "3a", 0.0163, 0.8996, 0.9697], ["O", "3a", 0.02, 0.0646, 0.1019], ["O", "3a", 0.138, 0.6126, 0.6762], ["O", "3a", 0.1564, 0.3508, 0.3439], ["O", "3a", 0.3259, 0.1411, 0.3278], ["O", "3a", 0.5474, 0.3892, 0.6535]], "relaxed_in": "r²SCAN", "starting_structure": "a calculated one from the Materials Project"}, "ground_state": {"method": "r²SCAN", "program": "our DFT code", "energy_above_hull_meV_per_atom": 0, "magnetic_order_without_4f_moments": "none"}, "notes_on_the_results": {"notes": ["Every transition is moved up by 1.20 eV, which makes the least direct gap 6.06 eV, as in HSE06. The band gap in HSE06 is 6.03 eV, and without phonons nothing is absorbed between the two.", "The transition across r²SCAN's least direct gap, at Γ, is weak: its Kane energy 2|p|²/m is 0.03 eV, as a mean over polarisations (0.00 across c and 0.09 along c). The first transition at that point whose mean Kane energy is 1 eV or more lies 0.53 eV higher.", "Direct absorption that is under 1 per μm, but can still matter in a thick piece, begins at the least direct gap of 6.06 eV.", "Some polarisation reaches 1 per μm at 6.60 eV, and at 6.89 eV all of them do, a spread of 0.28 eV. By axis, it is first reached at 6.60 eV across c and 6.89 eV along c.", "Up to 13 eV, the mean ε₂, smoothed, has peaks of 4.3 at 9.2 eV and 3.8 at 11.2 eV."], "on_the_method": {"known_error": "We have no test with 4f electrons held in the core, and in our tests on 54 other crystals with direct gaps over 1.2 eV, it missed the refractive index measured below the gap by 3% on average."}}, "run_times": {"this_property": ["Our DFT code, HSE06 single point with band energies (24 atoms, 18 k-points, bands at 3 k-points): 73 s on 16 vCPUs (AMD EPYC).", "Our DFT code, r²SCAN single point with independent-particle optics, 2 runs (24 atoms, 4×4×4 k-mesh): 32 s (1 k-point for the optics, 58 empty bands) and 13 min (81 empty bands) on 4 vCPUs (AMD EPYC).", "Together these used 74 vCPU-minutes."]}}